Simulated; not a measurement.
{"step": "Si2H6* → SiH3SiH2* + H*", "covered_by": "(Cp)*, 3 in the cell, or 1.9 a nm²", "abbreviations": {"Cp": "cyclopentadienyl, C5H5"}, "face": "CoSi(100)", "about": "Part of a network of reactions for the thermal atomic layer deposition of CoSi on itself. The slab was cut from the crystal at rev-vdW-DF2's lattice (a = 4.419 Å), and is 7.5 Å thick, with its lowest 50% of atoms held and Co and Si outermost. In rev-vdW-DF2 it had the lowest surface energy, by only 1 to 3%, of 29 endings of 6 low-index faces that aren't polar, each in its smallest cell, at chemical potentials midway between those of the film's equilibria with its two neighbouring solids. In rev-vdW-DF2's tests of this slab with Cl, CO and an adatom, a finer k-mesh than the energies' moved an energy of adsorption by up to 0.008 eV (0.5%), a wider cell (where the site was the same) by 0.005 eV (0.3%), and more held layers by 0.01 eV (0.7%), where the percentages are of those energies' mean size. The clean slab has no moment in rev-vdW-DF2, but r²SCAN+rVV10 has a magnetic state that is 20 meV an atom lower, which isn't used.", "method": "Plane-wave PAW DFT in our DFT code. rev-vdW-DF2 made the structures and vibrations, from starts that learned potentials proposed, and r²SCAN+rVV10, optB88-vdW and RPBE are single points on those structures. optB88-vdW is close kin to rev-vdW-DF2, so their agreement shows little. RPBE has no dispersion, so it binds large fragments too weakly, to the slab and to each other. A star marks what is adsorbed. Energies are electronic, with no zero-point energy unless they say so. PET-MAD ran with D3 dispersion. The slab is Co64Si64, with its lowest 64 atoms held, in a cell of 1.56 nm² by 25 Å, with a dipole correction. Its k-mesh is 2×2 shifted for structures and 2×2 shifted for energies, which are extrapolated from a Gaussian smearing of 0.2 eV. Each energy had a search for lower electronic states. rev-vdW-DF2's also tested for a magnet, and the other methods have spin only where it found one. In a bond or a structure the slab's atoms are marked (s) and the layer's (l), and z is from the slab's highest atom under the layer alone. Atoms count as bonded within 1.22 times the sum of their covalent radii plus 0.1 Å, and hollows of different stacking aren't told apart. Wavenumbers are with the slab held still, so by the reduced mass the stretch of a bond to one of its atoms is too low, by up to about half where that atom is much the lighter. The layer is held still too, so the stretch of a heavy atom's bond to one of its light atoms can be several times too low. The layer's copies are spectators, and whatever the equation names is added to them. Every structure has that same count, which stay whole on the slab but are arranged anew, and its energy is taken against the layer alone, as its own search arranged it, which needn't be the lowest way. What is added can squeeze the spectators into the rest of a small cell, which can cost more than on a wide face at this coverage. Only a metal atom that is added, bare or in a complex, may bond to spectators, and not if one of its ligands is their like. Any other bond to one counts as another species, and so as another step. Whether such a layer would form, or last at a process's temperature, isn't tested here. Each reactant and product is at its lowest found, in a cell of its own with the whole layer. But Si2H6* was sought by landing the free molecule, so a lower form may lie behind a barrier. A path may pass through such a form, and the values still count from the given one.", "the_layer_alone_in_rev-vdW-DF2": {"copies_by_their_bonds": {"C to 1 Co (×2); C to 1 Si": 3}}, "search": "The learned potential PET-MAD began 18 scans and 40 guesses with the bonds half made, tried tops in 64 further arrangements of the spectators, and refined the lowest. DFT tried 3 of its lowest paths, and a lower one may exist. Moves between sites, of the spectators too, are taken to be faster than the step.", "known_errors": ["Against 15 barriers of small molecules on Ru, Rh, Ir and NiAl, derived from measurements (three are those of functionals that match molecular beams, one of them RPBE), the mean absolute error was 0.41 eV (46% of the mean size) in rev-vdW-DF2, 0.50 (55%) in r²SCAN+rVV10, 0.35 (39%) in optB88-vdW and 0.16 (18%) in RPBE. On average rev-vdW-DF2 put the 7 from the gas 0.56 eV (77%) too low, the 5 splittings on the surface 0.29 eV (31%) too low and the 3 recombinations 0.28 eV (22%) too high. In rev-vdW-DF2, 29 differences between them of over 0.2 eV (0.87 on average) were 58% off, and 86% had the right sign. So rev-vdW-DF2 missed our pass mark (0.2 eV and 25%, with differences under 50% off and 85% right in sign). RPBE met it. Trends between faces are barely tested. No measured case had a halogen, a precursor or a large ligand, or was on Mo or a silicide.", "That check is of clean faces. Among spectators only two values were checked, water's binding among O on Ru and CO's barrier to burning among O on Rh (with 0.44 of a layer, against the measured 0.5), and the mean absolute error was 0.18 eV (20% of the mean size) in rev-vdW-DF2, 0.33 (37%) in r²SCAN+rVV10, 0.18 (21%) in optB88-vdW and 0.27 (30%) in RPBE. These are too few for a pass.", "A lower arrangement may exist. A fragment that is no step's reactant has seldom had such a start.", "Of 161 random states and tops on covered faces, a search twice as long from another seed found one lower by over 0.1 eV for 29 (18%), by 1.12 eV at most, and only a higher one for 25. It found one for 1 of the 2 that had none.", "In 14 random cases with no spin in the narrower cells, VASP's r²SCAN+rVV10 gave the saddles' heights over their two ends within 0.008 eV of this program's on average (1.0% of their mean size), and 0.04 eV at worst."], "outcome": "The top is a saddle that was converged on DFT's forces, with a negative curvature along its mode. DFT relaxations from its two sides gave the structures before and after it. Those could stop at 0.05 eV/Å, so either may be a shelf and no true minimum.", "top_above_the_reactants_eV": {"covered": {"rev-vdW-DF2": 0.18, "r²SCAN+rVV10": 0.18, "optB88-vdW": 0.21, "RPBE": 0.23, "range": "0.05 eV, 25% of their mean size (0.03 eV without RPBE)"}}, "top_above_the_free_molecule_eV": {"covered": {"rev-vdW-DF2": -2.14, "r²SCAN+rVV10": -2.52, "optB88-vdW": -1.94, "RPBE": -0.97, "range": "1.55 eV, 82% of their mean size (0.58 eV without RPBE)", "signs": "agree"}, "clean": {"rev-vdW-DF2": -2.06, "r²SCAN+rVV10": -2.46, "optB88-vdW": -1.82, "RPBE": -1.09}}, "top_above_the_products_eV": {"covered": {"rev-vdW-DF2": 0.67, "r²SCAN+rVV10": 0.74, "optB88-vdW": 0.59, "RPBE": 0.62, "range": "0.15 eV, 23% of their mean size (0.15 eV without RPBE)"}, "clean": {"rev-vdW-DF2": 0.71, "r²SCAN+rVV10": 0.75, "optB88-vdW": 0.62, "RPBE": 0.65}}, "reaction_energy_eV": {"covered": {"rev-vdW-DF2": -0.49, "r²SCAN+rVV10": -0.56, "optB88-vdW": -0.38, "RPBE": -0.39, "range": "0.18 eV, 40% of their mean size (0.18 eV without RPBE)", "signs": "agree"}}, "rise_of_the_top_from_the_clean_face_eV": {"rev-vdW-DF2": -0.09, "r²SCAN+rVV10": -0.06, "optB88-vdW": -0.11, "RPBE": 0.13, "range": "0.24 eV, of values near zero (0.05 eV without RPBE)", "signs": "differ, but only by RPBE's"}, "entrance": "PET-MAD pressed the molecule through the layer onto the slab and lifted it off in several ways, and DFT relaxed only the highest point of the lowest one or two, with the height of its centre held and springs that keep its bonds from stretching far, which can raise it. A point whose layer then moved by over 0.8 Å is passed over, so the easiest way in may be lower. It lay 4.4 Å from the slab, and at -0.18 eV against the free molecule in rev-vdW-DF2. So no clear barrier over the gas was seen, but the potential may hide one further in.", "rates": {"about": "By transition-state theory, at kT/h over the highest in free energy of the top and the two sides, with no tunnelling, diffusion or count of equivalent paths. Where two fragments meet, a constant is per site, and is to be multiplied by both coverages. The adsorbate's atoms vibrate harmonically on a rigid slab, with imaginary modes and those under 50 cm⁻¹ raised to that, which understates the entropy of what is loosely bound. They leave out the layer's own vibrations and the entropy of its arrangements.", "°C": [200, 300, 400], "forward": {"rev-vdW-DF2_zero_point_change_to_the_top_eV": -0.05, "rev-vdW-DF2_prefactor_over_the_top_at_300_°C_per_s": "7.4e+12", "log10_rate_constant_per_s": {"rev-vdW-DF2": [11.5, 11.8, 12.0], "r²SCAN+rVV10": [11.5, 11.8, 12.0], "optB88-vdW": [11.2, 11.5, 11.8], "RPBE": [10.9, 11.3, 11.6], "range": [0.6, 0.5, 0.4], "range_without_RPBE": [0.3, 0.3, 0.2]}}, "backward": {"rev-vdW-DF2_zero_point_change_to_the_top_eV": -0.01, "rev-vdW-DF2_prefactor_over_the_top_at_300_°C_per_s": "1.7e+13", "log10_rate_constant_per_s": {"rev-vdW-DF2": [6.1, 7.4, 8.3], "r²SCAN+rVV10": [5.4, 6.8, 7.8], "optB88-vdW": [7.0, 8.1, 8.9], "RPBE": [6.6, 7.8, 8.7], "range": [1.6, 1.3, 1.1], "range_without_RPBE": [1.6, 1.3, 1.1]}}, "from_the_gas": {"about": "Of an ideal gas that is trapped at every collision, and then either leaves or takes this step, on 15 sites a nm². It assumes a free way to where the path begins, which may be a ready hole in the layer, so the real chance may be orders of magnitude lower.", "collisions_per_site_and_s_at_10_Pa": [10000.0, 9300.0, 8600.0], "log10_chance_per_collision_if_the_way_in_is_free": {"rev-vdW-DF2": [0.0, 0.0, 0.0], "r²SCAN+rVV10": [0.0, 0.0, 0.0], "optB88-vdW": [0.0, 0.0, 0.0], "RPBE": [0.0, 0.0, 0.0], "range": [0.0, 0.0, 0.0], "range_without_RPBE": [0.0, 0.0, 0.0]}}}, "in_rev-vdW-DF2": {"apart": {"Si2H6*": "Si to 1 Co and 1 Si (×2); H to 1 Co (×2)", "H*": "H to 1 Co", "SiH3SiH2*": "Si to 2 Co and 3 Si; H to 1 Co (×2); Si to 1 Co and 1 Si"}, "along_the_path": {"before": {"eV_against_the_top_on_the_structures_mesh": -0.16, "parting_Si1–H3_Å": 1.76, "bonded": "Si to 1 Co and 1 Si (×2); H to 1 Co (×2)"}, "top": {"eV_against_the_top_on_the_structures_mesh": 0.0, "parting_Si1–H3_Å": 2.53, "bonded": "Si to 1 Co and 1 Si (×2); H to 1 Co (×2)"}, "after": {"eV_against_the_top_on_the_structures_mesh": -0.03, "parting_Si1–H3_Å": 2.8, "bonded": "Si to 1 Co and 1 Si (×2); H to 2 Co; H to 1 Co"}}, "at_the_top": {"bonds_to_the_slab_Å": {"Si1–Co(s)": [2.23], "Si1–Si(s)": [2.54], "H3–Co(s)": [1.53], "Si5–Co(s)": [2.31], "Si5–Si(s)": [2.45], "H8–Co(s)": [1.54]}, "own_bonds_Å": {"Si1–H2": 1.5, "Si1–H4": 1.5, "Si1–Si5": 2.61, "Si5–H6": 1.5, "Si5–H7": 1.5, "Si5–H8": 1.78}, "bader_charge_e": -0.19, "bader_charges_e": {"Si1": 1.41, "H2": -0.63, "H3": -0.18, "H4": -0.65, "Si5": 1.52, "H6": -0.63, "H7": -0.64, "H8": -0.37}, "work_function_eV": {"the_layer_alone": 4.33, "with_it": 4.43}, "wavenumbers_cm-1": "412i 87 123 171 251 292 309 323 395 430 439 562 580 633 720 886 905 939 1758 1760 2068 2085 2099 2126", "to_the_nearest_spectators_Å": ["H6–H(l) 2.10", "H7–H(l) 2.38", "H8–H(l) 3.16"], "structure_Å": "Si1 0.00 0.00 1.92; H2 0.83 0.57 3.04; H3 2.21 -0.01 0.69; H4 -0.84 -1.09 2.52; Si5 -1.58 2.07 1.99; H6 -0.46 2.84 2.63; H7 -2.58 1.71 3.04; H8 -2.43 3.52 1.40; Si(s) -1.27 0.84 -0.11; Co(s) 0.91 -0.18 -0.11; Co(s) -2.27 2.98 -0.03; H(l) -0.28 4.85 2.05; H(l) -4.80 2.51 2.76; H(l) -4.17 6.00 2.32"}}, "notes": ["Some of the clean face's values are from a cell of another width."], "doubts": ["Some of these results are doubtful; see the notes after them."], "notes_on_the_results": {"doubts": ["On PET-MAD 11 of 56 starts of Si2H6* broke up, so it may split where it reaches the slab, as most of those starts put it in a ready hole in the layer. Its state is only the lowest that stayed whole."]}, "run_times": ["a search for a fragment's layers with the learned potential PET-MAD (228 atoms): 5,561 s on 16 vCPUs (AMD EPYC).", "anneals by molecular dynamics, and relaxations with a learned potential, and not DFT (158 atoms): 165 s on one shared H100.", "relaxations with a learned potential, and not DFT (158 atoms): 2 s on one shared H100.", "rev-vdW-DF2 relaxation of a slab in our DFT code, 4 runs (158 atoms): 248 to 273 s each on 16 vCPUs (AMD EPYC).", "rev-vdW-DF2 single point on a slab in our DFT code, with a search for lower electronic states, 3 runs (158 to 166 atoms): 77 to 3,069 s each on 16 vCPUs (AMD EPYC, Intel Xeon).", "a search for a fragment's poses with the learned potential PET-MAD (136 atoms): 817 s on 16 vCPUs (AMD EPYC).", "a search for a step's saddles with the learned potential PET-MAD, 2 runs (136 to 166 atoms): 1,113 to 1,836 s each on 16 vCPUs (Intel Xeon).", "a search for a fragment's poses among spectators with the learned potential PET-MAD (166 atoms): 1,375 s on 16 vCPUs (AMD EPYC).", "rev-vdW-DF2 search for a saddle and its ends in our DFT code, with the learned potential PET-MAD choosing the steps (166 atoms): 1,054 s on 16 vCPUs (AMD EPYC).", "r²SCAN+rVV10 single point on a slab in our DFT code, with a search for lower electronic states, 2 runs (158 to 166 atoms): 296 to 688 s each on 16 vCPUs (AMD EPYC, Intel Xeon).", "optB88-vdW single point on a slab in our DFT code, with a search for lower electronic states, 2 runs (158 to 166 atoms): 69 to 220 s each on 16 vCPUs (AMD EPYC, Intel Xeon).", "RPBE single point on a slab in our DFT code, with a search for lower electronic states, 2 runs (158 to 166 atoms): 36 to 49 s each on 16 vCPUs (AMD EPYC).", "rev-vdW-DF2 force constants of an adsorbate by finite differences in our DFT code, 2 runs (166 atoms): 676 to 1,972 s each on 16 vCPUs (Intel Xeon)."]}